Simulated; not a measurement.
{"material": "amorphous Hf₂Ta₂O₉ on 4H-SiC", "family": "amorphous insulators on GaN and silicon carbide", "design": {"channel": "4H-SiC", "host": "Hf", "guest": "Ta", "share": 0.5, "nitrogen": 0}, "what": "one periodic stack of amorphous Hf₂Ta₂O₉ and 4H-SiC(0001), with two interfaces", "formula": "Hf14Ta14C120H24O75Si120", "method": "Quenched from the melt with the learned potential PET-MAD, and partly relaxed in r²SCAN with the channel's inner planes held. The barriers use this stack's line-up, HSE06 edges for the channel, and dielectric-dependent PBE0 edges for the vibrating glass. The channel is two mirrored halves, whose backs are capped with hydrogen and face each other across a gap.", "check_against_measurements": {"summary": "Barriers for holes were compared with 18 photoemission values from three groups, mostly of simple oxides on GaN. A change of insulator within one group's values was 0.63 eV off, against 1.03 eV for predicting no change, but among the metal oxides alone it was hardly better than predicting no change. Barriers for electrons failed the same check (1.6 eV off, no better than no change), and oxynitrides, the interface's own dipole and the other properties are unchecked.", "properties": {"barrier for holes": {"bar": "missed, with an error in a change of 0.63 eV, where 0.5 was allowed and predicting no change gives 1.03", "least_change_taken_as_resolved": "0.65 eV"}}, "failed": {"barrier for electrons": "an error in a change of 1.63 eV, against a bar of 0.50 and 1.60 for predicting no change"}}, "caveats": ["The hybrid's gaps of these glasses can miss those of real films by about 2 eV either way. Silica's is 9.9 eV against a measured 8.9 (Afanas'ev and Stesmans, 2000), and MgO's barriers on GaN are 2.3 eV for holes and 0.1 for electrons, against a measured 1.2 and 2.8 (Supardan and colleagues, 2019)."], "caution": "Some of these results are doubtful; see the notes after them.", "against_photoemission": "This very pair wasn't compared. In the check's Al₂Hf₂O₇ on 4H-SiC, the insulator's conduction edge over the channel's valence edge is 0.24 eV below one group's measured value, and the barrier for holes is 1.01 eV above one group's measured value. In the check's HfO₂ on 4H-SiC, the insulator's conduction edge over the channel's valence edge is 0.23 eV above one group's measured value, and the barrier for holes is 0.57 eV above one group's measured value. This design may miss by another amount.", "quench_ps": 13.8, "barriers_ev": {"electrons": 0.826, "holes": 1.914}, "r2scan_gap_at_one_k_point_ev": 2.395, "largest_force_left_ev_angstrom": 0.184, "structure_from_learned_potential": {"lattice_angstrom": [[9.228, 5.328, 0.0], [-9.228, 5.328, 0.0], [0.0, 0.0, 44.264]], "sites_fractional": [["Si", 0.9963, 0.5004, 0.6185], ["Si", 0.1649, 0.83, 0.6209], ["Si", 0.9997, 0.0044, 0.6213], ["Si", 0.1697, 0.3366, 0.6167], ["Si", 0.3292, 0.6658, 0.6197], ["Si", 0.3338, 0.1648, 0.6178], ["Si", 0.4999, 0.5001, 0.6182], ["Si", 0.6612, 0.8283, 0.6191], ["Si", 0.4975, 0.9982, 0.6189], ["Si", 0.6645, 0.3326, 0.6184], ["Si", 0.8262, 0.6655, 0.6222], ["Si", 0.8287, 0.1632, 0.619], ["C", 0.1629, 0.6646, 0.6047], ["C", 0.331, 0.9966, 0.6047], ["C", 0.166, 0.1662, 0.605], ["C", 0.3339, 0.5024, 0.6043], ["C", 0.4975, 0.8323, 0.605], ["C", 0.4991, 0.3325, 0.6043], ["C", 0.6657, 0.6668, 0.6043], ["C", 0.831, 0.9979, 0.606], ["C", 0.6647, 0.1655, 0.6046], ["C", 0.83, 0.5015, 0.6054], ["C", 0.9972, 0.8341, 0.608], ["C", 0.9974, 0.3316, 0.6053], ["Si", 0.166, 0.6665, 0.5624], ["Si", 0.3328, 0.9989, 0.5623], ["Si", 0.1663, 0.1659, 0.5622], ["Si", 0.3337, 0.501, 0.562], ["Si", 0.4994, 0.833, 0.5624], ["Si", 0.5001, 0.3333, 0.562], ["Si", 0.667, 0.667, 0.5623], ["Si", 0.833, 0.9993, 0.5627], ["Si", 0.6662, 0.1663, 0.5621], ["Si", 0.8327, 0.501, 0.5626], ["Si", 0.9991, 0.8334, 0.5637], ["Si", 0.9992, 0.3331, 0.5622], ["C", 0.1667, 0.5, 0.5481], ["C", 0.3333, 0.8333, 0.5481], ["C", 0.1667, 1.0, 0.5481], ["C", 0.3333, 0.3333, 0.5481], ["C", 0.5, 0.6667, 0.5481], ["C", 0.5, 0.1667, 0.5481], ["C", 0.6667, 0.5, 0.5481], ["C", 0.8333, 0.8333, 0.5481], ["C", 0.6667, 1.0, 0.5481], ["C", 0.8333, 0.3333, 0.5481], ["C", 0.0, 0.6667, 0.5481], ["C", 0.0, 0.1667, 0.5481], ["Si", 0.1667, 0.5, 0.5053], ["Si", 0.3333, 0.8333, 0.5053], ["Si", 0.1667, 1.0, 0.5053], ["Si", 0.3333, 0.3333, 0.5053], ["Si", 0.5, 0.6667, 0.5053], ["Si", 0.5, 0.1667, 0.5053], ["Si", 0.6667, 0.5, 0.5053], ["Si", 0.8333, 0.8333, 0.5053], ["Si", 0.6667, 1.0, 0.5053], ["Si", 0.8333, 0.3333, 0.5053], ["Si", 0.0, 0.6667, 0.5053], ["Si", 0.0, 0.1667, 0.5053], ["C", 0.1667, 0.6667, 0.4911], ["C", 0.3333, 0.0, 0.4911], ["C", 0.1667, 0.1667, 0.4911], ["C", 0.3333, 0.5, 0.4911], ["C", 0.5, 0.8333, 0.4911], ["C", 0.5, 0.3333, 0.4911], ["C", 0.6667, 0.6667, 0.4911], ["C", 0.8333, 0.0, 0.4911], ["C", 0.6667, 0.1667, 0.4911], ["C", 0.8333, 0.5, 0.4911], ["C", 0.0, 0.8333, 0.4911], ["C", 0.0, 0.3333, 0.4911], ["Si", 0.1667, 0.6667, 0.4485], ["Si", 0.3333, 0.0, 0.4485], ["Si", 0.1667, 0.1667, 0.4485], ["Si", 0.3333, 0.5, 0.4485], ["Si", 0.5, 0.8333, 0.4485], ["Si", 0.5, 0.3333, 0.4485], ["Si", 0.6667, 0.6667, 0.4485], ["Si", 0.8333, 0.0, 0.4485], ["Si", 0.6667, 0.1667, 0.4485], ["Si", 0.8333, 0.5, 0.4485], ["Si", 0.0, 0.8333, 0.4485], ["Si", 0.0, 0.3333, 0.4485], ["C", 1.0, 0.5, 0.4344], ["C", 0.1667, 0.8333, 0.4344], ["C", 0.0, 0.0, 0.4344], ["C", 0.1667, 0.3333, 0.4344], ["C", 0.3333, 0.6667, 0.4344], ["C", 0.3333, 0.1667, 0.4344], ["C", 0.5, 0.5, 0.4344], ["C", 0.6667, 0.8333, 0.4344], ["C", 0.5, 1.0, 0.4344], ["C", 0.6667, 0.3333, 0.4344], ["C", 0.8333, 0.6667, 0.4344], ["C", 0.8333, 0.1667, 0.4344], ["Si", 1.0, 0.5, 0.3916], ["Si", 0.1667, 0.8333, 0.3916], ["Si", 0.0, 0.0, 0.3916], ["Si", 0.1667, 0.3333, 0.3916], ["Si", 0.3333, 0.6667, 0.3916], ["Si", 0.3333, 0.1667, 0.3916], ["Si", 0.5, 0.5, 0.3916], ["Si", 0.6667, 0.8333, 0.3916], ["Si", 0.5, 1.0, 0.3916], ["Si", 0.6667, 0.3333, 0.3916], ["Si", 0.8333, 0.6667, 0.3916], ["Si", 0.8333, 0.1667, 0.3916], ["C", 0.1667, 0.6667, 0.3773], ["C", 0.3333, 0.0, 0.3773], ["C", 0.1667, 0.1667, 0.3773], ["C", 0.3333, 0.5, 0.3773], ["C", 0.5, 0.8333, 0.3773], ["C", 0.5, 0.3333, 0.3773], ["C", 0.6667, 0.6667, 0.3773], ["C", 0.8333, 0.0, 0.3773], ["C", 0.6667, 0.1667, 0.3773], ["C", 0.8333, 0.5, 0.3773], ["C", 0.0, 0.8333, 0.3773], ["C", 0.0, 0.3333, 0.3773], ["H", 0.1667, 0.6667, 0.3532], ["H", 0.3333, 0.0, 0.3532], ["H", 0.1667, 0.1667, 0.3532], ["H", 0.3333, 0.5, 0.3532], ["H", 0.5, 0.8333, 0.3532], ["H", 0.5, 0.3333, 0.3532], ["H", 0.6667, 0.6667, 0.3532], ["H", 0.8333, 0.0, 0.3532], ["H", 0.6667, 0.1667, 0.3532], ["H", 0.8333, 0.5, 0.3532], ["H", 0.0, 0.8333, 0.3532], ["H", 0.0, 0.3333, 0.3532], ["Si", 0.0032, 0.5015, 0.9998], ["Si", 0.1666, 0.8373, 0.0008], ["Si", 0.0006, 0.9971, 0.998], ["Si", 0.1697, 0.3368, 0.998], ["Si", 0.3319, 0.6683, 0.9999], ["Si", 0.3366, 0.1704, 0.9996], ["Si", 0.5027, 0.5056, 0.0029], ["Si", 0.6672, 0.8333, 0.0004], ["Si", 0.5022, 0.0001, 0.0007], ["Si", 0.669, 0.3363, 0.0007], ["Si", 0.838, 0.6676, 0.0015], ["Si", 0.8289, 0.1655, 0.9979], ["C", 0.1666, 0.6684, 0.0142], ["C", 0.3367, 0.0031, 0.0137], ["C", 0.1664, 0.1678, 0.0125], ["C", 0.3322, 0.5016, 0.0145], ["C", 0.5004, 0.8326, 0.0142], ["C", 0.5023, 0.3367, 0.0146], ["C", 0.6706, 0.6703, 0.0149], ["C", 0.8341, 0.0016, 0.0123], ["C", 0.6669, 0.1675, 0.0143], ["C", 0.8369, 0.5003, 0.0147], ["C", 0.0009, 0.8358, 0.0155], ["C", 0.9999, 0.3316, 0.0123], ["Si", 0.1662, 0.6667, 0.0568], ["Si", 0.334, 0.0008, 0.0567], ["Si", 0.1662, 0.1668, 0.056], ["Si", 0.3324, 0.4999, 0.057], ["Si", 0.5, 0.833, 0.057], ["Si", 0.5003, 0.3335, 0.0571], ["Si", 0.6677, 0.6678, 0.0574], ["Si", 0.8338, 0.0006, 0.0561], ["Si", 0.6669, 0.1668, 0.0569], ["Si", 0.8344, 0.5001, 0.0571], ["Si", 0.0002, 0.8341, 0.0572], ["Si", 0.9998, 0.3325, 0.0561], ["C", 0.1667, 0.5, 0.071], ["C", 0.3333, 0.8333, 0.071], ["C", 0.1667, 1.0, 0.071], ["C", 0.3333, 0.3333, 0.071], ["C", 0.5, 0.6667, 0.071], ["C", 0.5, 0.1667, 0.071], ["C", 0.6667, 0.5, 0.071], ["C", 0.8333, 0.8333, 0.071], ["C", 0.6667, 1.0, 0.071], ["C", 0.8333, 0.3333, 0.071], ["C", 0.0, 0.6667, 0.071], ["C", 0.0, 0.1667, 0.071], ["Si", 0.1667, 0.5, 0.1138], ["Si", 0.3333, 0.8333, 0.1138], ["Si", 0.1667, 1.0, 0.1138], ["Si", 0.3333, 0.3333, 0.1138], ["Si", 0.5, 0.6667, 0.1138], ["Si", 0.5, 0.1667, 0.1138], ["Si", 0.6667, 0.5, 0.1138], ["Si", 0.8333, 0.8333, 0.1138], ["Si", 0.6667, 1.0, 0.1138], ["Si", 0.8333, 0.3333, 0.1138], ["Si", 0.0, 0.6667, 0.1138], ["Si", 0.0, 0.1667, 0.1138], ["C", 0.1667, 0.6667, 0.128], ["C", 0.3333, 0.0, 0.128], ["C", 0.1667, 0.1667, 0.128], ["C", 0.3333, 0.5, 0.128], ["C", 0.5, 0.8333, 0.128], ["C", 0.5, 0.3333, 0.128], ["C", 0.6667, 0.6667, 0.128], ["C", 0.8333, 0.0, 0.128], ["C", 0.6667, 0.1667, 0.128], ["C", 0.8333, 0.5, 0.128], ["C", 0.0, 0.8333, 0.128], ["C", 0.0, 0.3333, 0.128], ["Si", 0.1667, 0.6667, 0.1707], ["Si", 0.3333, 0.0, 0.1707], ["Si", 0.1667, 0.1667, 0.1707], ["Si", 0.3333, 0.5, 0.1707], ["Si", 0.5, 0.8333, 0.1707], ["Si", 0.5, 0.3333, 0.1707], ["Si", 0.6667, 0.6667, 0.1707], ["Si", 0.8333, 0.0, 0.1707], ["Si", 0.6667, 0.1667, 0.1707], ["Si", 0.8333, 0.5, 0.1707], ["Si", 0.0, 0.8333, 0.1707], ["Si", 0.0, 0.3333, 0.1707], ["C", 1.0, 0.5, 0.1847], ["C", 0.1667, 0.8333, 0.1847], ["C", 0.0, 0.0, 0.1847], ["C", 0.1667, 0.3333, 0.1847], ["C", 0.3333, 0.6667, 0.1847], ["C", 0.3333, 0.1667, 0.1847], ["C", 0.5, 0.5, 0.1847], ["C", 0.6667, 0.8333, 0.1847], ["C", 0.5, 1.0, 0.1847], ["C", 0.6667, 0.3333, 0.1847], ["C", 0.8333, 0.6667, 0.1847], ["C", 0.8333, 0.1667, 0.1847], ["Si", 1.0, 0.5, 0.2275], ["Si", 0.1667, 0.8333, 0.2275], ["Si", 0.0, 0.0, 0.2275], ["Si", 0.1667, 0.3333, 0.2275], ["Si", 0.3333, 0.6667, 0.2275], ["Si", 0.3333, 0.1667, 0.2275], ["Si", 0.5, 0.5, 0.2275], ["Si", 0.6667, 0.8333, 0.2275], ["Si", 0.5, 1.0, 0.2275], ["Si", 0.6667, 0.3333, 0.2275], ["Si", 0.8333, 0.6667, 0.2275], ["Si", 0.8333, 0.1667, 0.2275], ["C", 0.1667, 0.6667, 0.2418], ["C", 0.3333, 0.0, 0.2418], ["C", 0.1667, 0.1667, 0.2418], ["C", 0.3333, 0.5, 0.2418], ["C", 0.5, 0.8333, 0.2418], ["C", 0.5, 0.3333, 0.2418], ["C", 0.6667, 0.6667, 0.2418], ["C", 0.8333, 0.0, 0.2418], ["C", 0.6667, 0.1667, 0.2418], ["C", 0.8333, 0.5, 0.2418], ["C", 0.0, 0.8333, 0.2418], ["C", 0.0, 0.3333, 0.2418], ["H", 0.1667, 0.6667, 0.266], ["H", 0.3333, 0.0, 0.266], ["H", 0.1667, 0.1667, 0.266], ["H", 0.3333, 0.5, 0.266], ["H", 0.5, 0.8333, 0.266], ["H", 0.5, 0.3333, 0.266], ["H", 0.6667, 0.6667, 0.266], ["H", 0.8333, 0.0, 0.266], ["H", 0.6667, 0.1667, 0.266], ["H", 0.8333, 0.5, 0.266], ["H", 0.0, 0.8333, 0.266], ["H", 0.0, 0.3333, 0.266], ["O", 0.3866, 0.5389, 0.9162], ["O", 0.506, 0.5231, 0.9661], ["O", 0.2869, 0.6698, 0.888], ["Hf", 0.2856, 0.7772, 0.6888], ["O", 0.7355, 0.8389, 0.7095], ["O", 0.1574, 0.8452, 0.9648], ["O", 0.8207, 0.0287, 0.9098], ["O", 0.8202, 0.4198, 0.7176], ["O", 0.7856, 0.1634, 0.785], ["O", 0.1755, 0.6373, 0.7226], ["O", 0.3397, 0.0155, 0.8627], ["O", 0.7304, 0.3931, 0.7742], ["O", 0.43, 0.5483, 0.7052], ["O", 0.3453, 0.1618, 0.6545], ["O", 0.2052, 0.2474, 0.7138], ["O", 0.7841, 0.0771, 0.7284], ["Ta", 0.6024, 0.665, 0.9322], ["O", 0.009, 0.4906, 0.9618], ["Hf", 0.1975, 0.5563, 0.9287], ["O", 0.5759, 0.5319, 0.8001], ["O", 0.0082, 0.0405, 0.6586], ["O", 0.0746, 0.9514, 0.8287], ["O", 0.3617, 0.5575, 0.8337], ["O", 0.1242, 0.2965, 0.8066], ["Ta", 0.909, 0.1818, 0.8837], ["O", 0.5296, 0.8862, 0.85], ["O", 0.6673, 0.322, 0.6558], ["O", 0.0087, 0.3571, 0.9078], ["O", 0.616, 0.5313, 0.736], ["O", 0.0394, 0.1507, 0.8616], ["O", 0.8196, 0.7601, 0.7585], ["O", 0.1204, 0.9204, 0.8972], ["Hf", 0.4163, 0.1372, 0.7905], ["O", 0.6213, 0.8649, 0.7757], ["O", 0.5017, 0.0021, 0.6563], ["O", 0.8438, 0.6659, 0.965], ["O", 0.9691, 0.0391, 0.7668], ["Hf", 0.0077, 0.0852, 0.8099], ["O", 0.3247, 0.982, 0.7046], ["O", 0.3247, 0.2218, 0.827], ["O", 0.8359, 0.4943, 0.9027], ["O", 0.1892, 0.3573, 0.9602], ["Ta", 0.7829, 0.9133, 0.7513], ["O", 0.3857, 0.2924, 0.7696], ["Ta", 0.4004, 0.4008, 0.731], ["O", 0.8201, 0.1579, 0.6567], ["O", 0.8118, 0.9686, 0.8245], ["O", 0.3204, 0.667, 0.9631], ["O", 0.3215, 0.6694, 0.6559], ["O", 0.9748, 0.4885, 0.6555], ["Hf", 0.9991, 0.8175, 0.9369], ["O", 0.5433, 0.1114, 0.8207], ["O", 0.3456, 0.1902, 0.9632], ["O", 0.6502, 0.1671, 0.7013], ["Hf", 0.4654, 0.687, 0.8663], ["O", 0.4551, 0.9584, 0.9045], ["O", 0.5616, 0.4481, 0.9195], ["O", 0.2453, 0.9442, 0.7878], ["O", 0.8053, 0.161, 0.9603], ["Ta", 0.8347, 0.346, 0.682], ["O", 0.7804, 0.7188, 0.9146], ["Ta", 0.2438, 0.8294, 0.8876], ["O", 0.1731, 0.8211, 0.657], ["O", 0.4692, 0.2926, 0.7082], ["Hf", 0.6611, 0.9745, 0.6896], ["O", 0.4795, 0.8475, 0.7068], ["O", 0.6954, 0.1782, 0.9093], ["Hf", 0.5597, 0.1081, 0.8673], ["Hf", 0.6542, 0.995, 0.8112], ["O", 0.517, 0.9907, 0.9636], ["Ta", 0.6726, 0.4922, 0.8854], ["O", 0.6837, 0.3435, 0.964], ["Hf", 0.3367, 0.403, 0.8056], ["Ta", 0.4593, 0.1421, 0.6856], ["Ta", 0.7477, 0.2448, 0.7512], ["Hf", 0.831, 0.3606, 0.9353], ["O", 0.5453, 0.1315, 0.7583], ["O", 0.5088, 0.5059, 0.6542], ["O", 0.1547, 0.6589, 0.7895], ["Ta", 0.0977, 0.7873, 0.8112], ["O", 0.3028, 0.4829, 0.7622], ["O", 0.1175, 0.6999, 0.9185], ["O", 0.9769, 0.3849, 0.7571], ["O", 0.5697, 0.8034, 0.9104], ["O", 0.9957, 0.9757, 0.9611], ["Hf", 0.6361, 0.6436, 0.6859], ["Ta", 0.6294, 0.9907, 0.9308], ["O", 0.8007, 0.6587, 0.6589], ["O", 0.9837, 0.3087, 0.6987], ["Ta", 0.0746, 0.2124, 0.6837], ["O", 0.1431, 0.7479, 0.8501], ["O", 0.7744, 0.1678, 0.8548], ["Ta", 0.7234, 0.5669, 0.775], ["O", 0.6588, 0.8284, 0.9621], ["O", 0.1804, 0.3415, 0.654], ["O", 0.9037, 0.6647, 0.8023], ["Hf", 0.2078, 0.0997, 0.8646], ["O", 0.6528, 0.8199, 0.6565], ["Ta", 0.1546, 0.5395, 0.7585], ["O", 0.5896, 0.313, 0.8672], ["O", 0.2755, 0.2363, 0.8981], ["O", 0.6112, 0.6134, 0.8675], ["Hf", 0.3446, 0.3362, 0.9357]]}, "structure_after_r2scan": {"lattice_angstrom": [[9.228, 5.328, 0.0], [-9.228, 5.328, 0.0], [0.0, 0.0, 44.264]], "sites_fractional": [["Si", 0.9964, 0.4972, 0.6193], ["Si", 0.1657, 0.8286, 0.6211], ["Si", 0.0015, 0.004, 0.6206], ["Si", 0.1697, 0.3361, 0.6166], ["Si", 0.3304, 0.6647, 0.6192], ["Si", 0.3328, 0.1639, 0.618], ["Si", 0.4986, 0.5003, 0.6182], ["Si", 0.6634, 0.8316, 0.6176], ["Si", 0.4961, 0.9972, 0.6177], ["Si", 0.6662, 0.3325, 0.6189], ["Si", 0.8294, 0.6657, 0.621], ["Si", 0.8262, 0.1616, 0.6178], ["C", 0.1628, 0.6626, 0.6051], ["C", 0.3295, 0.9962, 0.6045], ["C", 0.1668, 0.1667, 0.6047], ["C", 0.3335, 0.5014, 0.6039], ["C", 0.4976, 0.8318, 0.6044], ["C", 0.4996, 0.3327, 0.6051], ["C", 0.6662, 0.6669, 0.6043], ["C", 0.8329, 0.9985, 0.6052], ["C", 0.6632, 0.1654, 0.604], ["C", 0.8319, 0.5007, 0.6056], ["C", 0.9992, 0.834, 0.6077], ["C", 0.9973, 0.3304, 0.6053], ["Si", 0.1657, 0.6659, 0.5626], ["Si", 0.3323, 0.9988, 0.5622], ["Si", 0.1665, 0.1661, 0.5621], ["Si", 0.3336, 0.5007, 0.5618], ["Si", 0.4992, 0.8328, 0.5621], ["Si", 0.5003, 0.3332, 0.5623], ["Si", 0.6669, 0.6667, 0.5621], ["Si", 0.8335, 0.9995, 0.5623], ["Si", 0.6658, 0.1665, 0.5618], ["Si", 0.8331, 0.5006, 0.5626], ["Si", 0.9998, 0.8335, 0.5635], ["Si", 0.9994, 0.333, 0.5623], ["C", 0.1667, 0.5, 0.5481], ["C", 0.3333, 0.8333, 0.5481], ["C", 0.1667, 1.0, 0.5481], ["C", 0.3333, 0.3333, 0.5481], ["C", 0.5, 0.6667, 0.5481], ["C", 0.5, 0.1667, 0.5481], ["C", 0.6667, 0.5, 0.5481], ["C", 0.8333, 0.8333, 0.5481], ["C", 0.6667, 1.0, 0.5481], ["C", 0.8333, 0.3333, 0.5481], ["C", 0.0, 0.6667, 0.5481], ["C", 0.0, 0.1667, 0.5481], ["Si", 0.1667, 0.5, 0.5053], ["Si", 0.3333, 0.8333, 0.5053], ["Si", 0.1667, 1.0, 0.5053], ["Si", 0.3333, 0.3333, 0.5053], ["Si", 0.5, 0.6667, 0.5053], ["Si", 0.5, 0.1667, 0.5053], ["Si", 0.6667, 0.5, 0.5053], ["Si", 0.8333, 0.8333, 0.5053], ["Si", 0.6667, 1.0, 0.5053], ["Si", 0.8333, 0.3333, 0.5053], ["Si", 0.0, 0.6667, 0.5053], ["Si", 0.0, 0.1667, 0.5053], ["C", 0.1667, 0.6667, 0.4911], ["C", 0.3333, 0.0, 0.4911], ["C", 0.1667, 0.1667, 0.4911], ["C", 0.3333, 0.5, 0.4911], ["C", 0.5, 0.8333, 0.4911], ["C", 0.5, 0.3333, 0.4911], ["C", 0.6667, 0.6667, 0.4911], ["C", 0.8333, 0.0, 0.4911], ["C", 0.6667, 0.1667, 0.4911], ["C", 0.8333, 0.5, 0.4911], ["C", 0.0, 0.8333, 0.4911], ["C", 0.0, 0.3333, 0.4911], ["Si", 0.1667, 0.6667, 0.4485], ["Si", 0.3333, 0.0, 0.4485], ["Si", 0.1667, 0.1667, 0.4485], ["Si", 0.3333, 0.5, 0.4485], ["Si", 0.5, 0.8333, 0.4485], ["Si", 0.5, 0.3333, 0.4485], ["Si", 0.6667, 0.6667, 0.4485], ["Si", 0.8333, 0.0, 0.4485], ["Si", 0.6667, 0.1667, 0.4485], ["Si", 0.8333, 0.5, 0.4485], ["Si", 0.0, 0.8333, 0.4485], ["Si", 0.0, 0.3333, 0.4485], ["C", 1.0, 0.5, 0.4344], ["C", 0.1667, 0.8333, 0.4344], ["C", 0.0, 0.0, 0.4344], ["C", 0.1667, 0.3333, 0.4344], ["C", 0.3333, 0.6667, 0.4344], ["C", 0.3333, 0.1667, 0.4344], ["C", 0.5, 0.5, 0.4344], ["C", 0.6667, 0.8333, 0.4344], ["C", 0.5, 1.0, 0.4344], ["C", 0.6667, 0.3333, 0.4344], ["C", 0.8333, 0.6667, 0.4344], ["C", 0.8333, 0.1667, 0.4344], ["Si", 1.0, 0.5, 0.3916], ["Si", 0.1667, 0.8333, 0.3916], ["Si", 0.0, 0.0, 0.3916], ["Si", 0.1667, 0.3333, 0.3916], ["Si", 0.3333, 0.6667, 0.3916], ["Si", 0.3333, 0.1667, 0.3916], ["Si", 0.5, 0.5, 0.3916], ["Si", 0.6667, 0.8333, 0.3916], ["Si", 0.5, 1.0, 0.3916], ["Si", 0.6667, 0.3333, 0.3916], ["Si", 0.8333, 0.6667, 0.3916], ["Si", 0.8333, 0.1667, 0.3916], ["C", 0.1667, 0.6667, 0.3773], ["C", 0.3333, 0.0, 0.3773], ["C", 0.1667, 0.1667, 0.3773], ["C", 0.3333, 0.5, 0.3773], ["C", 0.5, 0.8333, 0.3773], ["C", 0.5, 0.3333, 0.3773], ["C", 0.6667, 0.6667, 0.3773], ["C", 0.8333, 0.0, 0.3773], ["C", 0.6667, 0.1667, 0.3773], ["C", 0.8333, 0.5, 0.3773], ["C", 0.0, 0.8333, 0.3773], ["C", 0.0, 0.3333, 0.3773], ["H", 0.1667, 0.6667, 0.3532], ["H", 0.3333, 0.0, 0.3532], ["H", 0.1667, 0.1667, 0.3532], ["H", 0.3333, 0.5, 0.3532], ["H", 0.5, 0.8333, 0.3532], ["H", 0.5, 0.3333, 0.3532], ["H", 0.6667, 0.6667, 0.3532], ["H", 0.8333, 0.0, 0.3532], ["H", 0.6667, 0.1667, 0.3532], ["H", 0.8333, 0.5, 0.3532], ["H", 0.0, 0.8333, 0.3532], ["H", 0.0, 0.3333, 0.3532], ["Si", 0.003, 0.5002, 0.9998], ["Si", 0.1671, 0.8345, 0.0013], ["Si", 0.003, 0.9977, 0.998], ["Si", 0.1704, 0.3352, 0.9981], ["Si", 0.332, 0.6664, 0.9994], ["Si", 0.3368, 0.1699, 0.9995], ["Si", 0.5019, 0.5044, 0.0027], ["Si", 0.6689, 0.8353, 0.0022], ["Si", 0.5029, 0.9991, 0.0009], ["Si", 0.6684, 0.3349, 0.0005], ["Si", 0.8338, 0.6693, 0.0021], ["Si", 0.8306, 0.1645, 0.9991], ["C", 0.1671, 0.6667, 0.0142], ["C", 0.3366, 0.0021, 0.0136], ["C", 0.1673, 0.167, 0.0128], ["C", 0.3327, 0.5006, 0.0144], ["C", 0.4998, 0.8315, 0.0145], ["C", 0.5028, 0.3363, 0.0145], ["C", 0.6683, 0.6694, 0.0158], ["C", 0.8369, 0.0018, 0.0134], ["C", 0.6672, 0.1673, 0.0146], ["C", 0.8364, 0.502, 0.0139], ["C", 0.0005, 0.8342, 0.0152], ["C", 0.0009, 0.3317, 0.0127], ["Si", 0.1664, 0.6662, 0.0568], ["Si", 0.3342, 0.0007, 0.0566], ["Si", 0.1663, 0.1666, 0.056], ["Si", 0.3325, 0.4998, 0.0569], ["Si", 0.4994, 0.8324, 0.0571], ["Si", 0.5003, 0.3334, 0.057], ["Si", 0.667, 0.6673, 0.0579], ["Si", 0.8347, 0.0008, 0.0565], ["Si", 0.6667, 0.1667, 0.0569], ["Si", 0.8343, 0.5005, 0.0568], ["Si", 1.0, 0.8337, 0.0572], ["Si", 0.0002, 0.3325, 0.0562], ["C", 0.1667, 0.5, 0.071], ["C", 0.3333, 0.8333, 0.071], ["C", 0.1667, 1.0, 0.071], ["C", 0.3333, 0.3333, 0.071], ["C", 0.5, 0.6667, 0.071], ["C", 0.5, 0.1667, 0.071], ["C", 0.6667, 0.5, 0.071], ["C", 0.8333, 0.8333, 0.071], ["C", 0.6667, 1.0, 0.071], ["C", 0.8333, 0.3333, 0.071], ["C", 0.0, 0.6667, 0.071], ["C", 0.0, 0.1667, 0.071], ["Si", 0.1667, 0.5, 0.1138], ["Si", 0.3333, 0.8333, 0.1138], ["Si", 0.1667, 1.0, 0.1138], ["Si", 0.3333, 0.3333, 0.1138], ["Si", 0.5, 0.6667, 0.1138], ["Si", 0.5, 0.1667, 0.1138], ["Si", 0.6667, 0.5, 0.1138], ["Si", 0.8333, 0.8333, 0.1138], ["Si", 0.6667, 1.0, 0.1138], ["Si", 0.8333, 0.3333, 0.1138], ["Si", 0.0, 0.6667, 0.1138], ["Si", 0.0, 0.1667, 0.1138], ["C", 0.1667, 0.6667, 0.128], ["C", 0.3333, 0.0, 0.128], ["C", 0.1667, 0.1667, 0.128], ["C", 0.3333, 0.5, 0.128], ["C", 0.5, 0.8333, 0.128], ["C", 0.5, 0.3333, 0.128], ["C", 0.6667, 0.6667, 0.128], ["C", 0.8333, 0.0, 0.128], ["C", 0.6667, 0.1667, 0.128], ["C", 0.8333, 0.5, 0.128], ["C", 0.0, 0.8333, 0.128], ["C", 0.0, 0.3333, 0.128], ["Si", 0.1667, 0.6667, 0.1707], ["Si", 0.3333, 0.0, 0.1707], ["Si", 0.1667, 0.1667, 0.1707], ["Si", 0.3333, 0.5, 0.1707], ["Si", 0.5, 0.8333, 0.1707], ["Si", 0.5, 0.3333, 0.1707], ["Si", 0.6667, 0.6667, 0.1707], ["Si", 0.8333, 0.0, 0.1707], ["Si", 0.6667, 0.1667, 0.1707], ["Si", 0.8333, 0.5, 0.1707], ["Si", 0.0, 0.8333, 0.1707], ["Si", 0.0, 0.3333, 0.1707], ["C", 1.0, 0.5, 0.1847], ["C", 0.1667, 0.8333, 0.1847], ["C", 0.0, 0.0, 0.1847], ["C", 0.1667, 0.3333, 0.1847], ["C", 0.3333, 0.6667, 0.1847], ["C", 0.3333, 0.1667, 0.1847], ["C", 0.5, 0.5, 0.1847], ["C", 0.6667, 0.8333, 0.1847], ["C", 0.5, 1.0, 0.1847], ["C", 0.6667, 0.3333, 0.1847], ["C", 0.8333, 0.6667, 0.1847], ["C", 0.8333, 0.1667, 0.1847], ["Si", 1.0, 0.5, 0.2275], ["Si", 0.1667, 0.8333, 0.2275], ["Si", 0.0, 0.0, 0.2275], ["Si", 0.1667, 0.3333, 0.2275], ["Si", 0.3333, 0.6667, 0.2275], ["Si", 0.3333, 0.1667, 0.2275], ["Si", 0.5, 0.5, 0.2275], ["Si", 0.6667, 0.8333, 0.2275], ["Si", 0.5, 1.0, 0.2275], ["Si", 0.6667, 0.3333, 0.2275], ["Si", 0.8333, 0.6667, 0.2275], ["Si", 0.8333, 0.1667, 0.2275], ["C", 0.1667, 0.6667, 0.2418], ["C", 0.3333, 0.0, 0.2418], ["C", 0.1667, 0.1667, 0.2418], ["C", 0.3333, 0.5, 0.2418], ["C", 0.5, 0.8333, 0.2418], ["C", 0.5, 0.3333, 0.2418], ["C", 0.6667, 0.6667, 0.2418], ["C", 0.8333, 0.0, 0.2418], ["C", 0.6667, 0.1667, 0.2418], ["C", 0.8333, 0.5, 0.2418], ["C", 0.0, 0.8333, 0.2418], ["C", 0.0, 0.3333, 0.2418], ["H", 0.1667, 0.6667, 0.266], ["H", 0.3333, 0.0, 0.266], ["H", 0.1667, 0.1667, 0.266], ["H", 0.3333, 0.5, 0.266], ["H", 0.5, 0.8333, 0.266], ["H", 0.5, 0.3333, 0.266], ["H", 0.6667, 0.6667, 0.266], ["H", 0.8333, 0.0, 0.266], ["H", 0.6667, 0.1667, 0.266], ["H", 0.8333, 0.5, 0.266], ["H", 0.0, 0.8333, 0.266], ["H", 0.0, 0.3333, 0.266], ["O", 0.3479, 0.5037, 0.9115], ["O", 0.5105, 0.5242, 0.9656], ["O", 0.2803, 0.6585, 0.8875], ["Hf", 0.2942, 0.7743, 0.6882], ["O", 0.7622, 0.8542, 0.7084], ["O", 0.1581, 0.8363, 0.9652], ["O", 0.8212, 0.0082, 0.9132], ["O", 0.8414, 0.384, 0.7214], ["O", 0.831, 0.1481, 0.7932], ["O", 0.2015, 0.629, 0.7224], ["O", 0.351, 0.0055, 0.8642], ["O", 0.816, 0.4134, 0.7825], ["O", 0.5094, 0.5685, 0.7149], ["O", 0.3354, 0.1563, 0.655], ["O", 0.2331, 0.2659, 0.7153], ["O", 0.7728, 0.0709, 0.7342], ["Ta", 0.6622, 0.6725, 0.9371], ["O", 0.0043, 0.4864, 0.962], ["Hf", 0.1935, 0.5423, 0.9287], ["O", 0.5976, 0.4845, 0.8084], ["O", 0.0151, 0.0377, 0.6581], ["O", 0.1022, 0.9637, 0.8261], ["O", 0.3737, 0.5457, 0.8353], ["O", 0.1472, 0.2742, 0.8112], ["Ta", 0.9141, 0.1621, 0.887], ["O", 0.5354, 0.8641, 0.8536], ["O", 0.6724, 0.3227, 0.6563], ["O", 0.0064, 0.3409, 0.9099], ["O", 0.6256, 0.4497, 0.7484], ["O", 0.0478, 0.1344, 0.8661], ["O", 0.7694, 0.7178, 0.76], ["O", 0.1353, 0.9272, 0.8975], ["Hf", 0.4439, 0.1404, 0.794], ["O", 0.6189, 0.8585, 0.778], ["O", 0.4908, 0.9946, 0.6549], ["O", 0.8222, 0.6791, 0.9646], ["O", 0.963, 0.0031, 0.7666], ["Hf", 0.999, 0.069, 0.809], ["O", 0.3313, 0.9762, 0.7056], ["O", 0.3668, 0.2235, 0.8298], ["O", 0.8381, 0.4773, 0.9036], ["O", 0.1908, 0.3529, 0.9605], ["Ta", 0.7737, 0.8921, 0.752], ["O", 0.3775, 0.2669, 0.7713], ["Ta", 0.4331, 0.3893, 0.7342], ["O", 0.804, 0.149, 0.6549], ["O", 0.816, 0.9357, 0.8289], ["O", 0.3193, 0.6605, 0.9626], ["O", 0.3271, 0.6652, 0.6557], ["O", 0.9749, 0.4743, 0.6567], ["Hf", 0.0201, 0.8291, 0.9351], ["O", 0.5634, 0.0978, 0.8239], ["O", 0.3472, 0.1906, 0.9632], ["O", 0.6447, 0.1541, 0.6983], ["Hf", 0.4639, 0.6604, 0.8705], ["O", 0.4597, 0.9331, 0.9062], ["O", 0.5786, 0.4658, 0.9199], ["O", 0.285, 0.9452, 0.7883], ["O", 0.8104, 0.157, 0.9618], ["Ta", 0.8342, 0.3256, 0.6825], ["O", 0.8166, 0.72, 0.9109], ["Ta", 0.249, 0.8199, 0.8878], ["O", 0.1745, 0.8154, 0.6573], ["O", 0.4823, 0.2909, 0.7054], ["Hf", 0.6778, 0.9821, 0.6907], ["O", 0.4925, 0.8394, 0.7039], ["O", 0.6971, 0.1566, 0.9111], ["Hf", 0.5683, 0.093, 0.8699], ["Hf", 0.6634, 0.9709, 0.8162], ["O", 0.5204, 0.9856, 0.9641], ["Ta", 0.6832, 0.4836, 0.8845], ["O", 0.6839, 0.3409, 0.9638], ["Hf", 0.3567, 0.3922, 0.8079], ["Ta", 0.4598, 0.1311, 0.684], ["Ta", 0.8003, 0.2485, 0.7604], ["Hf", 0.8289, 0.3422, 0.9363], ["O", 0.5976, 0.1622, 0.7645], ["O", 0.5039, 0.5124, 0.6545], ["O", 0.174, 0.6569, 0.7894], ["Ta", 0.1273, 0.7958, 0.8106], ["O", 0.3383, 0.4893, 0.7657], ["O", 0.1151, 0.697, 0.9182], ["O", 0.0264, 0.37, 0.7586], ["O", 0.5784, 0.7698, 0.9147], ["O", 0.0043, 0.9774, 0.9612], ["Hf", 0.6494, 0.6641, 0.6808], ["Ta", 0.6285, 0.9668, 0.9326], ["O", 0.8094, 0.6603, 0.6579], ["O", 0.9723, 0.2574, 0.6965], ["Ta", 0.1043, 0.2083, 0.6835], ["O", 0.1468, 0.7446, 0.8501], ["O", 0.7823, 0.1456, 0.8575], ["Ta", 0.745, 0.5469, 0.7814], ["O", 0.6728, 0.8351, 0.9642], ["O", 0.1868, 0.3451, 0.654], ["O", 0.9354, 0.6939, 0.8003], ["Hf", 0.2277, 0.1033, 0.8641], ["O", 0.6612, 0.8314, 0.6552], ["Ta", 0.1915, 0.5423, 0.7595], ["O", 0.594, 0.2967, 0.8709], ["O", 0.3097, 0.2319, 0.8984], ["O", 0.6223, 0.6039, 0.8669], ["Hf", 0.3549, 0.3417, 0.9351]]}, "definitions": "The barrier for holes is the channel's valence edge less the insulator's, and that for electrons is the insulator's conduction edge less the channel's. By our own rule, the glass's valence edge passes over one filled level for every 20 anions, which in oxides usually puts it 0.2 to 0.7 eV under the highest, and with nitrogen can put it further. Its conduction edge passes over up to as many empty levels that are spread over fewer than ten atoms.", "notes_on_the_results": {"known_limit": "Against 12 measured cases on GaN and SiC, ten of this method's conduction edges were within about 0.8 eV, as often high as low. MgO's was about 3 eV too low, and that of an oxide of Al and Ti 1.5 eV too high. So a change in the barrier for electrons between insulators was no better than predicting none. "}, "run_times": ["r²SCAN and HSE06 on the channel's crystal (8 atoms): 8 s on 16 vCPUs (Intel Xeon).", "melt, quench and vibrations of the glass with PET-MAD, 6 runs (104 atoms): 1,534 to 1,599 s each on 4 vCPUs (AMD EPYC).", "r²SCAN relaxation of the glass in the DFT code, 6 runs (104 atoms): 231 to 659 s each on 16 vCPUs (AMD EPYC, Intel Xeon).", "levels of the glass in the DFT code, once with HSE06 and twice with dielectric-dependent PBE0, 6 runs (104 atoms): 315 to 992 s each on 16 vCPUs (AMD EPYC, Intel Xeon).", "melt and quench of the insulator on the channel with PET-MAD, 10 runs (271 atoms): 1,010 to 1,576 s each on 16 vCPUs (AMD EPYC).", "r²SCAN relaxation of the stack in the DFT code, 10 runs (367 atoms): 183 to 629 s each on 16 vCPUs (AMD EPYC, Intel Xeon)."]}